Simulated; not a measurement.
{"formula": "Sc2AuGe2", "space_group": "P4/mbm", "property": "orbital make-up of the electronic states", "method": {"name": "r²SCAN, with Löwdin's projections of the states", "program": "our DFT code", "known_error": "In our tests on 61 crystals, our DFT code and VASP agreed within 0.05 eV on a centre and 1 point on a share nine times in ten, but another choice of orbitals often changes a share by 10 to 60% of itself, and typically moves a centre by 0.1 eV, or by 0.3 for an early metal's d and 0.7 for a metal's p."}, "notes": ["Our DFT code projects the states on free atoms' orbitals, made orthogonal by Löwdin's method, and our own script averages over energy, so counts and shares are approximate.", "A shell's centre is the mean energy of the middle 80% of its filled states, over all its element's atoms, and its marks are the means around their 10% and 90% points. Its count includes its share of the bonds, so a formally empty shell has one too.", "Energies are from the Fermi level, and states are counted down to −12 eV, or −17 for Sc 3d, Ge 4s and Ge 4p. A shell may have gaps between its marks, so its centre is a mean and needn't be a level. Weight in a distant band can pull a mark far out, and the centre too.", "Densities of states are of both spins, and are converged to about 5%, except beside narrow peaks and in dips. Those at the Fermi level are averaged over about 0.1 eV, so beside a steep edge they take in its tail.", "The rest of the states lies in shells that aren't named, such as most elements' outer s, or in no orbital, as between the atoms. Most metals' empty p shells aren't projected on, so their neighbours' counts and shares take in part of that weight.", "The d shell of Sc is wide enough to take in part of the neighbours' states, so its weight in the filled states and at the Fermi level can be too high.", "These states are calculated without spin–orbit coupling, which would split Au 5d."], "values": {"filled_shells": {"Sc 3d": {"electrons_per_atom": 1.9, "centre_eV": -2.03, "lower_mark_eV": -6.7, "upper_mark_eV": -0.3}, "Au 5d": {"electrons_per_atom": 9.6, "centre_eV": -5.23, "lower_mark_eV": -6.3, "upper_mark_eV": -3.7}, "Ge 4s": {"electrons_per_atom": 1.4, "centre_eV": -9.24, "lower_mark_eV": -11.3, "upper_mark_eV": -3.8}, "Ge 4p": {"electrons_per_atom": 3.2, "centre_eV": -3.47, "lower_mark_eV": -7.0, "upper_mark_eV": -1.0}}, "states_at_the_fermi_level_per_eV_per_atom": 0.46, "mean_states_per_eV_per_atom_in_ranges_from_the_fermi_level": {"−1.5 to 0 eV": 0.49, "−0.3 to 0 eV": 0.48, "0 to 0.3 eV": 0.41, "0 to 1.5 eV": 0.46}, "shares_at_the_fermi_level_percent": {"Sc 3d": 66, "Ge 4p": 16, "Au 5d": 5, "Ge 4s": 1, "the rest": 11}, "states_at_the_fermi_level_per_eV_per_atom_of_its_element": {"Sc 3d": 0.77, "Au 5d": 0.12, "Ge 4s": 0.016, "Ge 4p": 0.18}}, "structure": {"cell": {"a": 6.768, "c": 4.032}, "sites": [["Sc", "4g", 0.173, 0.673, 0], ["Au", "2b", 0, 0, 0.5], ["Ge", "4h", 0.37, 0.87, 0.5]], "relaxed_in": "r²SCAN", "starting_structure": "a calculated one from the Alexandria database"}, "ground_state": {"method": "r²SCAN", "program": "our DFT code", "energy_above_hull_meV_per_atom": 44, "magnetic_order": "none"}, "notes_on_the_results": {"notes": ["Within 1.5 eV of the Fermi level the density of states, per eV and atom and averaged over about 0.1 eV, is highest (1.03) at the upper end of that range. Within 1.5 eV of the Fermi level it is lowest (0.23) at +0.50 eV."]}, "run_times": {"this_property": ["Our DFT code, r²SCAN single point with density of states (10 atoms, 324 k-points, 1,600-point k-mesh for the density of states): 19 s on 16 vCPUs (AMD EPYC)."]}}